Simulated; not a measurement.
{"material": "amorphous Be₀.₆P₀.₄O₁.₆ on SiGe₃", "family": "amorphous insulators on silicon, germanium and other cubic channels", "design": {"channel": "SiGe3", "host": "Be", "guest": "P", "share": 0.4, "nitrogen": 0}, "what": "one periodic stack of amorphous Be₀.₆P₀.₄O₁.₆ and SiGe₃(001), with two interfaces", "formula": "Be33Ge64O104P22Si24", "method": "A stack is periodic, with two abrupt interfaces on SiGe₃(001), and has no native oxide, interlayer, hydrogen or fixed charge. The insulator has just enough extra anions to take the electrons of the faces' cut bonds. The channel is an unstrained, ordered cell of eight atoms, and not a random alloy. The insulator was melted and quenched between the faces by the learned potential PET-MAD, with every mass set to 25 u, under restraints that keep the channel whole, its back bonds free of anions, the anions apart and the film unpolarised. Then r²SCAN relaxed it for up to about eight steps at one k-point, with the channel's inner planes held, and lined up the two sides by the potentials at their atoms. The insulator's edges are medians over 6 cells of the glass alone, which PET-MAD quenched and r²SCAN relaxed. They are from PBE0 with 1/ε∞ of exact exchange, in one snapshot of PET-MAD's zero-point and 300 K vibrations. The channel's edges are HSE06's at r²SCAN's lattice, with the valence edge raised as spin–orbit coupling raises r²SCAN's. The code is our DFT code, but for the channel's lattice and spin–orbit shift and the glass's ε∞, which are VASP's.", "check_against_measurements": {"summary": "This method failed its check, against internal photoemission from one group on 12 channels and photoemission from seven groups on silicon. Between channels, a change in the insulator's conduction edge over the channel's valence edge was 0.68 eV off (root mean square), where 0.5 was allowed and predicting no change gives 0.70. A change of insulator was 0.69 eV off for electrons, against 0.64, and 0.87 for holes, against 0.92. Without silica, both were about twice as far off as predicting no change. Against internal photoemission, the conduction edges of insulators other than silica lay 0.5 eV too low on silicon, on average, and 0.5 eV too high on germanium. Barriers for holes were 0.7 eV too high on average, and Al₂O₃'s and HfO₂'s on silicon 0.9 to 2.3 eV too high. Nine of the alloy channels weren't compared, SiGe among them. The channel's gap, which the barrier for electrons subtracts, is unchecked, as are the density, the permittivity and the bonds.", "properties": {}}, "caveats": ["The potential feels no long-range field, and it sets where the ions near the interface end up, and so the interface's dipole. Melting eight pairs again in r²SCAN moved their mean barriers by up to 0.7 eV, and the standard errors leave that out.", "A stack has a gap if r²SCAN gives it over 0.3 eV at its one k-point. The others are averaged in, and the mean is unsound if they are the majority.", "By our own rule, a cell is partly crystallised if its cations' strongest Bragg peak is over half a perfect crystal's. Glassy ones have 0.15 to 0.4 of it, and some lie between.", "The hybrid's gaps of these glasses can miss those of real films by about 2 eV either way. Silica's is 9.9 eV against a measured 8.9 (Afanas'ev and Stesmans, 2000)."], "this_stack": {"electron_barrier_ev": 5.321, "hole_barrier_ev": 3.354, "r2scan_gap_at_one_k_point_ev": 1.181}, "mean_of_all_stacks": {"electron_barrier_ev": 4.428, "hole_barrier_ev": 4.246, "percent_with_a_gap": 80.0}, "partly_crystallised": false, "strongest_bragg_peak_of_the_cations": 0.182, "mean_atom_of_the_channel_faces": {"bonds_to_insulator_anions": 2.062, "bonds_to_insulator_cations": 0.062, "bonds_along_the_face": 0.0, "share_with_under_four_bonds": 0.0}, "largest_force_left_ev_angstrom": 0.112, "quench_ps": 14.1, "structure_from_learned_potential": {"lattice_angstrom": [[11.229, 0.0, 0.0], [0.0, 11.229, 0.0], [0.0, 0.0, 31.799]], "sites_fractional": [["Ge", 0.0031, 0.0035, 0.429], ["Ge", 0.2338, 0.2276, 0.4362], ["Ge", 0.0184, 0.5126, 0.4383], ["Ge", 0.2295, 0.7263, 0.4349], ["Ge", 0.5376, 0.0192, 0.4417], ["Ge", 0.7363, 0.2497, 0.4393], ["Ge", 0.5105, 0.5081, 0.4379], ["Ge", 0.8052, 0.7875, 0.4417], ["Ge", 0.3756, 0.107, 0.3975], ["Ge", 0.3746, 0.6193, 0.3938], ["Ge", 0.8691, 0.135, 0.3936], ["Ge", 0.879, 0.6274, 0.3959], ["Si", 0.1268, 0.3746, 0.3948], ["Si", 0.1339, 0.8753, 0.3922], ["Si", 0.6286, 0.3794, 0.3941], ["Si", 0.6437, 0.8757, 0.3993], ["Si", 0.2527, 0.9972, 0.3512], ["Si", 0.2498, 0.496, 0.3521], ["Si", 0.7499, 0.0004, 0.3528], ["Si", 0.7512, 0.5039, 0.3532], ["Ge", 0.0017, 0.2548, 0.352], ["Ge", 0.0026, 0.7515, 0.3518], ["Ge", 0.4978, 0.2497, 0.3547], ["Ge", 0.5064, 0.7551, 0.3555], ["Ge", 0.1264, 0.1236, 0.309], ["Ge", 0.3736, 0.3764, 0.309], ["Ge", 0.1264, 0.6236, 0.309], ["Ge", 0.3736, 0.8764, 0.309], ["Ge", 0.6264, 0.1236, 0.309], ["Ge", 0.8736, 0.3764, 0.309], ["Ge", 0.6264, 0.6236, 0.309], ["Ge", 0.8736, 0.8764, 0.309], ["Ge", 0.0014, 0.9986, 0.2639], ["Ge", 0.2486, 0.2514, 0.2639], ["Ge", 0.0014, 0.4986, 0.2639], ["Ge", 0.2486, 0.7514, 0.2639], ["Ge", 0.5014, 0.9986, 0.2639], ["Ge", 0.7486, 0.2514, 0.2639], ["Ge", 0.5014, 0.4986, 0.2639], ["Ge", 0.7486, 0.7514, 0.2639], ["Ge", 0.3736, 0.1236, 0.2197], ["Ge", 0.3736, 0.6236, 0.2197], ["Ge", 0.8736, 0.1236, 0.2197], ["Ge", 0.8736, 0.6236, 0.2197], ["Si", 0.1264, 0.3764, 0.2197], ["Si", 0.1264, 0.8764, 0.2197], ["Si", 0.6264, 0.3764, 0.2197], ["Si", 0.6264, 0.8764, 0.2197], ["Si", 0.2486, 0.9986, 0.1766], ["Si", 0.2486, 0.4986, 0.1766], ["Si", 0.7486, 0.9986, 0.1766], ["Si", 0.7486, 0.4986, 0.1766], ["Ge", 0.0014, 0.2514, 0.1766], ["Ge", 0.0014, 0.7514, 0.1766], ["Ge", 0.5014, 0.2514, 0.1766], ["Ge", 0.5014, 0.7514, 0.1766], ["Ge", 0.1264, 0.1236, 0.1324], ["Ge", 0.3736, 0.3764, 0.1324], ["Ge", 0.1264, 0.6236, 0.1324], ["Ge", 0.3736, 0.8764, 0.1324], ["Ge", 0.6264, 0.1236, 0.1324], ["Ge", 0.8736, 0.3764, 0.1324], ["Ge", 0.6264, 0.6236, 0.1324], ["Ge", 0.8736, 0.8764, 0.1324], ["Ge", 0.0019, 0.9997, 0.0858], ["Ge", 0.2503, 0.2549, 0.0865], ["Ge", 0.0022, 0.499, 0.0874], ["Ge", 0.2537, 0.7504, 0.0873], ["Ge", 0.5025, 0.0002, 0.0874], ["Ge", 0.7532, 0.2464, 0.0862], ["Ge", 0.5044, 0.4924, 0.0869], ["Ge", 0.7522, 0.7553, 0.0849], ["Ge", 0.3852, 0.1344, 0.0439], ["Ge", 0.3725, 0.6139, 0.0452], ["Ge", 0.8539, 0.0984, 0.0406], ["Ge", 0.8745, 0.6204, 0.0419], ["Si", 0.1303, 0.3812, 0.0425], ["Si", 0.1401, 0.8811, 0.0425], ["Si", 0.6378, 0.381, 0.0417], ["Si", 0.6276, 0.8859, 0.0415], ["Si", 0.2649, 0.0129, 0.0018], ["Si", 0.2291, 0.5258, 0.9988], ["Si", 0.6692, 0.9984, 0.979], ["Si", 0.7828, 0.4736, 0.9975], ["Ge", 0.9797, 0.2557, 0.0096], ["Ge", 0.0285, 0.7306, 0.0038], ["Ge", 0.5258, 0.2458, 0.9971], ["Ge", 0.5269, 0.7216, 0.0089], ["P", 0.4112, 0.7245, 0.6566], ["O", 0.5194, 0.512, 0.9415], ["O", 0.1086, 0.1168, 0.4633], ["Be", 0.5802, 0.818, 0.593], ["P", 0.1361, 0.3326, 0.7028], ["Be", 0.5586, 0.2412, 0.7775], ["O", 0.6685, 0.8599, 0.6968], ["Be", 0.6437, 0.5866, 0.9402], ["O", 0.5272, 0.9714, 0.4961], ["O", 0.6091, 0.2331, 0.6842], ["O", 0.8785, 0.0251, 0.5895], ["Be", 0.1643, 0.7262, 0.65], ["O", 0.3905, 0.6599, 0.8807], ["Be", 0.3776, 0.9577, 0.685], ["O", 0.312, 0.8474, 0.5544], ["O", 0.69, 0.7402, 0.5837], ["O", 0.3768, 0.813, 0.822], ["O", 0.4804, 0.7726, 0.6195], ["Be", 0.1455, 0.9815, 0.6561], ["P", 0.438, 0.7709, 0.8611], ["O", 0.9414, 0.4438, 0.6313], ["O", 0.2377, 0.4287, 0.5298], ["O", 0.6034, 0.4553, 0.6932], ["Be", 0.1468, 0.2045, 0.8568], ["Be", 0.564, 0.927, 0.7185], ["O", 0.8138, 0.1961, 0.8247], ["O", 0.7148, 0.6425, 0.9], ["Be", 0.822, 0.5644, 0.9111], ["O", 0.9465, 0.7932, 0.9574], ["O", 0.3234, 0.0561, 0.5811], ["O", 0.2608, 0.021, 0.678], ["P", 0.6689, 0.3352, 0.7069], ["O", 0.7617, 0.7199, 0.7487], ["Be", 0.4444, 0.802, 0.7793], ["O", 0.3379, 0.5306, 0.8143], ["O", 0.8221, 0.5409, 0.7974], ["O", 0.7957, 0.9645, 0.9543], ["O", 0.9996, 0.1342, 0.7869], ["P", 0.5882, 0.0255, 0.5365], ["O", 0.9287, 0.3474, 0.7847], ["O", 0.0148, 0.9956, 0.9428], ["O", 0.9795, 0.921, 0.8148], ["Be", 0.5139, 0.5817, 0.5125], ["Be", 0.2317, 0.3024, 0.5482], ["O", 0.5726, 0.9398, 0.572], ["O", 0.6143, 0.1531, 0.4493], ["O", 0.3969, 0.0563, 0.8136], ["O", 0.6479, 0.6594, 0.9836], ["P", 0.7541, 0.757, 0.7035], ["Be", 0.0405, 0.5197, 0.6562], ["Be", 0.8794, 0.3758, 0.507], ["O", 0.0015, 0.9649, 0.7369], ["O", 0.3024, 0.7871, 0.4799], ["O", 0.8729, 0.0293, 0.6679], ["P", 0.9475, 0.0002, 0.7788], ["Be", 0.3144, 0.5439, 0.8632], ["O", 0.3233, 0.2836, 0.4748], ["O", 0.7775, 0.3126, 0.4856], ["P", 0.086, 0.1171, 0.9394], ["O", 0.1558, 0.3694, 0.7485], ["O", 0.8843, 0.3726, 0.9967], ["O", 0.1349, 0.6262, 0.9819], ["O", 0.1429, 0.9958, 0.5283], ["O", 0.4352, 0.6786, 0.5313], ["O", 0.6526, 0.569, 0.5359], ["P", 0.9422, 0.4888, 0.7879], ["P", 0.9073, 0.9058, 0.9342], ["O", 0.0067, 0.2207, 0.9512], ["Be", 0.8443, 0.063, 0.546], ["O", 0.3706, 0.426, 0.8893], ["O", 0.4969, 0.023, 0.6915], ["O", 0.8417, 0.5865, 0.5798], ["O", 0.893, 0.2167, 0.6274], ["O", 0.9732, 0.4491, 0.4844], ["O", 0.8133, 0.0165, 0.7724], ["O", 0.0657, 0.0687, 0.6304], ["P", 0.348, 0.572, 0.7693], ["O", 0.9965, 0.5361, 0.7482], ["O", 0.1386, 0.4613, 0.682], ["Be", 0.7385, 0.109, 0.7964], ["Be", 0.6298, 0.5665, 0.6614], ["Be", 0.2541, 0.9676, 0.5553], ["O", 0.1728, 0.5627, 0.879], ["P", 0.4104, 0.1579, 0.5836], ["O", 0.0266, 0.7181, 0.8522], ["O", 0.2255, 0.6065, 0.7513], ["O", 0.5723, 0.7807, 0.8569], ["O", 0.4372, 0.6758, 0.7624], ["Be", 0.257, 0.1328, 0.7066], ["O", 0.4258, 0.2599, 0.7828], ["O", 0.6413, 0.5314, 0.6129], ["O", 0.1486, 0.1254, 0.8984], ["O", 0.2094, 0.6597, 0.536], ["O", 0.9461, 0.1009, 0.5143], ["O", 0.4864, 0.6169, 0.6735], ["O", 0.7899, 0.7256, 0.4909], ["O", 0.0508, 0.5211, 0.5703], ["Be", 0.922, 0.8143, 0.8447], ["P", 0.7025, 0.607, 0.5807], ["O", 0.7314, 0.6549, 0.6735], ["O", 0.0465, 0.6513, 0.6518], ["O", 0.1038, 0.8504, 0.6573], ["O", 0.2708, 0.1216, 0.7538], ["P", 0.4178, 0.4284, 0.9331], ["O", 0.4346, 0.7697, 0.9624], ["O", 0.4004, 0.4737, 0.7405], ["O", 0.2343, 0.2539, 0.6852], ["Be", 0.9038, 0.3061, 0.665], ["O", 0.7154, 0.0596, 0.5271], ["Be", 0.9942, 0.7688, 0.665], ["O", 0.7591, 0.4937, 0.9482], ["O", 0.6501, 0.3235, 0.7541], ["O", 0.1752, 0.1055, 0.9766], ["Be", 0.529, 0.136, 0.668], ["O", 0.0147, 0.2799, 0.6936], ["O", 0.1279, 0.2205, 0.5346], ["O", 0.9515, 0.5499, 0.8971], ["O", 0.3505, 0.9739, 0.961], ["O", 0.6081, 0.1177, 0.7901], ["O", 0.2423, 0.2124, 0.8253], ["O", 0.7961, 0.35, 0.6931], ["O", 0.5687, 0.9411, 0.9436], ["O", 0.4755, 0.1654, 0.6242], ["O", 0.2896, 0.6796, 0.6424], ["O", 0.4049, 0.8804, 0.8948], ["Be", 0.9142, 0.9449, 0.7004], ["P", 0.0807, 0.1089, 0.5147], ["P", 0.9386, 0.2352, 0.8143], ["Be", 0.483, 0.5131, 0.7076], ["O", 0.0193, 0.2601, 0.8508], ["P", 0.3337, 0.1638, 0.7941], ["O", 0.6321, 0.1375, 0.9769], ["O", 0.7976, 0.7558, 0.8312], ["O", 0.4503, 0.4722, 0.4891], ["P", 0.4424, 0.8892, 0.9408], ["Be", 0.1626, 0.5341, 0.5429], ["P", 0.048, 0.5916, 0.8662], ["Be", 0.1362, 0.5091, 0.7395], ["P", 0.3142, 0.7386, 0.5269], ["O", 0.4542, 0.2992, 0.9489], ["O", 0.031, 0.5046, 0.8252], ["P", 0.9317, 0.4744, 0.5841], ["O", 0.88, 0.3788, 0.5564], ["O", 0.3064, 0.4602, 0.9625], ["O", 0.9128, 0.899, 0.4555], ["P", 0.9299, 0.0867, 0.629], ["O", 0.3494, 0.2724, 0.5705], ["O", 0.1255, 0.6223, 0.4539], ["O", 0.512, 0.1403, 0.5471], ["O", 0.5211, 0.9058, 0.764], ["Be", 0.6994, 0.7292, 0.8641], ["Be", 0.6954, 0.6368, 0.4952], ["O", 0.5919, 0.6218, 0.4644], ["Be", 0.3371, 0.4002, 0.4989], ["O", 0.8823, 0.8081, 0.6904], ["Be", 0.5126, 0.0186, 0.7917], ["Be", 0.7918, 0.6775, 0.7927], ["O", 0.3965, 0.8206, 0.6899], ["O", 0.8877, 0.8888, 0.8889]]}, "structure_after_r2scan": {"lattice_angstrom": [[11.229, 0.0, 0.0], [0.0, 11.229, 0.0], [0.0, 0.0, 31.799]], "sites_fractional": [["Ge", 0.9962, 0.9979, 0.4299], ["Ge", 0.2258, 0.2232, 0.4384], ["Ge", 0.0135, 0.5086, 0.4394], ["Ge", 0.2222, 0.7231, 0.4356], ["Ge", 0.5302, 0.0218, 0.4415], ["Ge", 0.7287, 0.2472, 0.4397], ["Ge", 0.5011, 0.5061, 0.4382], ["Ge", 0.7986, 0.785, 0.443], ["Ge", 0.369, 0.1078, 0.3983], ["Ge", 0.3689, 0.6193, 0.394], ["Ge", 0.8649, 0.1323, 0.3952], ["Ge", 0.8748, 0.6253, 0.3974], ["Si", 0.1227, 0.3718, 0.3961], ["Si", 0.1304, 0.8739, 0.393], ["Si", 0.625, 0.3802, 0.3951], ["Si", 0.6399, 0.8781, 0.4006], ["Si", 0.2502, 0.9953, 0.3512], ["Si", 0.2467, 0.4933, 0.352], ["Si", 0.7484, 0.9991, 0.3527], ["Si", 0.749, 0.5029, 0.3532], ["Ge", 0.9989, 0.2514, 0.3524], ["Ge", 0.9997, 0.7487, 0.3521], ["Ge", 0.4958, 0.2492, 0.3548], ["Ge", 0.5053, 0.7542, 0.3556], ["Ge", 0.1264, 0.1236, 0.309], ["Ge", 0.3736, 0.3764, 0.309], ["Ge", 0.1264, 0.6236, 0.309], ["Ge", 0.3736, 0.8764, 0.309], ["Ge", 0.6264, 0.1236, 0.309], ["Ge", 0.8736, 0.3764, 0.309], ["Ge", 0.6264, 0.6236, 0.309], ["Ge", 0.8736, 0.8764, 0.309], ["Ge", 0.0014, 0.9986, 0.2639], ["Ge", 0.2486, 0.2514, 0.2639], ["Ge", 0.0014, 0.4986, 0.2639], ["Ge", 0.2486, 0.7514, 0.2639], ["Ge", 0.5014, 0.9986, 0.2639], ["Ge", 0.7486, 0.2514, 0.2639], ["Ge", 0.5014, 0.4986, 0.2639], ["Ge", 0.7486, 0.7514, 0.2639], ["Ge", 0.3736, 0.1236, 0.2197], ["Ge", 0.3736, 0.6236, 0.2197], ["Ge", 0.8736, 0.1236, 0.2197], ["Ge", 0.8736, 0.6236, 0.2197], ["Si", 0.1264, 0.3764, 0.2197], ["Si", 0.1264, 0.8764, 0.2197], ["Si", 0.6264, 0.3764, 0.2197], ["Si", 0.6264, 0.8764, 0.2197], ["Si", 0.2486, 0.9986, 0.1766], ["Si", 0.2486, 0.4986, 0.1766], ["Si", 0.7486, 0.9986, 0.1766], ["Si", 0.7486, 0.4986, 0.1766], ["Ge", 0.0014, 0.2514, 0.1766], ["Ge", 0.0014, 0.7514, 0.1766], ["Ge", 0.5014, 0.2514, 0.1766], ["Ge", 0.5014, 0.7514, 0.1766], ["Ge", 0.1264, 0.1236, 0.1324], ["Ge", 0.3736, 0.3764, 0.1324], ["Ge", 0.1264, 0.6236, 0.1324], ["Ge", 0.3736, 0.8764, 0.1324], ["Ge", 0.6264, 0.1236, 0.1324], ["Ge", 0.8736, 0.3764, 0.1324], ["Ge", 0.6264, 0.6236, 0.1324], ["Ge", 0.8736, 0.8764, 0.1324], ["Ge", 0.9997, 0.0014, 0.0863], ["Ge", 0.2482, 0.2561, 0.0877], ["Ge", 0.9994, 0.5001, 0.0881], ["Ge", 0.2517, 0.7509, 0.0883], ["Ge", 0.4997, 0.0025, 0.0881], ["Ge", 0.7515, 0.2456, 0.0868], ["Ge", 0.5017, 0.4934, 0.0879], ["Ge", 0.7492, 0.7566, 0.0857], ["Ge", 0.3786, 0.1338, 0.0444], ["Ge", 0.3657, 0.6118, 0.0464], ["Ge", 0.8493, 0.0954, 0.0407], ["Ge", 0.8685, 0.6207, 0.0431], ["Si", 0.1246, 0.3782, 0.0438], ["Si", 0.1348, 0.8792, 0.0434], ["Si", 0.6309, 0.3775, 0.043], ["Si", 0.622, 0.8856, 0.0427], ["Si", 0.2551, 0.013, 0.0032], ["Si", 0.2214, 0.5223, 0.0015], ["Si", 0.6583, 0.9933, 0.9799], ["Si", 0.7752, 0.4717, 0.0006], ["Ge", 0.9728, 0.2549, 0.0121], ["Ge", 0.0221, 0.7294, 0.0058], ["Ge", 0.5192, 0.243, 0.9983], ["Ge", 0.5174, 0.7227, 0.0115], ["P", 0.3803, 0.7151, 0.6555], ["O", 0.5052, 0.5111, 0.9455], ["O", 0.0971, 0.1108, 0.4647], ["Be", 0.5566, 0.8099, 0.5937], ["P", 0.1006, 0.3204, 0.7063], ["Be", 0.5203, 0.2329, 0.7771], ["O", 0.6339, 0.8396, 0.6988], ["Be", 0.6303, 0.583, 0.9438], ["O", 0.5054, 0.9725, 0.4955], ["O", 0.5889, 0.2088, 0.6883], ["O", 0.8528, 0.026, 0.5886], ["Be", 0.1317, 0.7182, 0.6487], ["O", 0.3663, 0.6547, 0.8842], ["Be", 0.3438, 0.9452, 0.6844], ["O", 0.2938, 0.8409, 0.5561], ["O", 0.669, 0.7326, 0.5877], ["O", 0.3527, 0.8053, 0.825], ["O", 0.4558, 0.7663, 0.6205], ["Be", 0.1079, 0.9712, 0.6574], ["P", 0.4165, 0.7626, 0.8633], ["O", 0.9192, 0.4336, 0.6322], ["O", 0.2207, 0.4255, 0.5303], ["O", 0.5583, 0.4323, 0.6893], ["Be", 0.113, 0.1891, 0.8572], ["Be", 0.5281, 0.9106, 0.7181], ["O", 0.7762, 0.1825, 0.826], ["O", 0.6979, 0.6404, 0.904], ["Be", 0.8058, 0.562, 0.9137], ["O", 0.9348, 0.7906, 0.9606], ["O", 0.3078, 0.0517, 0.5802], ["O", 0.2261, 0.0079, 0.6781], ["P", 0.6331, 0.3233, 0.7077], ["O", 0.7367, 0.7118, 0.7521], ["Be", 0.4124, 0.7931, 0.7808], ["O", 0.3194, 0.5216, 0.8165], ["O", 0.7952, 0.5344, 0.8032], ["O", 0.7824, 0.9578, 0.9548], ["O", 0.9587, 0.1241, 0.7854], ["P", 0.5694, 0.0187, 0.5363], ["O", 0.8933, 0.3376, 0.789], ["O", 0.9998, 0.9948, 0.9479], ["O", 0.9523, 0.9111, 0.813], ["Be", 0.4969, 0.5781, 0.5124], ["Be", 0.216, 0.2967, 0.5468], ["O", 0.5525, 0.9291, 0.5705], ["O", 0.6029, 0.1566, 0.4512], ["O", 0.3607, 0.046, 0.8134], ["O", 0.6375, 0.6564, 0.9873], ["P", 0.7213, 0.739, 0.7061], ["Be", 0.014, 0.508, 0.6583], ["Be", 0.8734, 0.3729, 0.5075], ["O", 0.9573, 0.9563, 0.7348], ["O", 0.292, 0.7812, 0.4817], ["O", 0.8251, 0.011, 0.6658], ["P", 0.9095, 0.9884, 0.7779], ["Be", 0.2944, 0.5374, 0.8648], ["O", 0.3061, 0.2712, 0.4808], ["O", 0.7741, 0.307, 0.486], ["P", 0.0717, 0.115, 0.942], ["O", 0.1231, 0.355, 0.752], ["O", 0.8813, 0.3763, 0.001], ["O", 0.1287, 0.6241, 0.9848], ["O", 0.1246, 0.9908, 0.5302], ["O", 0.4167, 0.6692, 0.5342], ["O", 0.6361, 0.5668, 0.5368], ["P", 0.9123, 0.4779, 0.7923], ["P", 0.8975, 0.9018, 0.9361], ["O", 0.995, 0.2206, 0.9539], ["Be", 0.8249, 0.0588, 0.5443], ["O", 0.3584, 0.4221, 0.8919], ["O", 0.4643, 0.0082, 0.6907], ["O", 0.8211, 0.5787, 0.5821], ["O", 0.8504, 0.2083, 0.6322], ["O", 0.9682, 0.4489, 0.4864], ["O", 0.7743, 0.0003, 0.7751], ["O", 0.0256, 0.0648, 0.6368], ["P", 0.3193, 0.5623, 0.7711], ["O", 0.9661, 0.5253, 0.7527], ["O", 0.1061, 0.4505, 0.6867], ["Be", 0.7007, 0.0967, 0.7973], ["Be", 0.5957, 0.5494, 0.6614], ["Be", 0.2378, 0.9619, 0.5557], ["O", 0.153, 0.5536, 0.8801], ["P", 0.3933, 0.1542, 0.584], ["O", 0.0071, 0.7069, 0.8507], ["O", 0.1928, 0.5929, 0.7563], ["O", 0.5504, 0.7683, 0.8586], ["O", 0.404, 0.6684, 0.7634], ["Be", 0.22, 0.1187, 0.7068], ["O", 0.3861, 0.2475, 0.7811], ["O", 0.6182, 0.5219, 0.6131], ["O", 0.1305, 0.12, 0.9003], ["O", 0.1904, 0.6551, 0.5371], ["O", 0.9297, 0.0951, 0.514], ["O", 0.4502, 0.6038, 0.6723], ["O", 0.7749, 0.7262, 0.4924], ["O", 0.0329, 0.5179, 0.5728], ["Be", 0.904, 0.8068, 0.8449], ["P", 0.6819, 0.6, 0.5823], ["O", 0.6957, 0.6305, 0.6797], ["O", 0.0186, 0.6392, 0.654], ["O", 0.0683, 0.8401, 0.657], ["O", 0.2308, 0.1057, 0.7541], ["P", 0.4067, 0.4253, 0.9355], ["O", 0.4226, 0.7675, 0.9654], ["O", 0.3687, 0.4653, 0.7413], ["O", 0.196, 0.2414, 0.6872], ["Be", 0.8667, 0.2964, 0.6692], ["O", 0.6966, 0.0503, 0.526], ["Be", 0.9627, 0.7554, 0.6664], ["O", 0.7469, 0.4898, 0.9516], ["O", 0.6093, 0.3205, 0.7549], ["O", 0.1636, 0.1053, 0.9787], ["Be", 0.5032, 0.1215, 0.6686], ["O", 0.9771, 0.2716, 0.6979], ["O", 0.1086, 0.2154, 0.5362], ["O", 0.9358, 0.5497, 0.901], ["O", 0.339, 0.9717, 0.9629], ["O", 0.5711, 0.1103, 0.7903], ["O", 0.2055, 0.2006, 0.825], ["O", 0.7605, 0.3488, 0.6958], ["O", 0.5553, 0.939, 0.9454], ["O", 0.4519, 0.1621, 0.6258], ["O", 0.2583, 0.6754, 0.6396], ["O", 0.3899, 0.8749, 0.8971], ["Be", 0.8702, 0.9301, 0.6988], ["P", 0.0641, 0.1037, 0.5156], ["P", 0.9015, 0.2199, 0.8155], ["Be", 0.4425, 0.4966, 0.7047], ["O", 0.9823, 0.2349, 0.8528], ["P", 0.2953, 0.1515, 0.7934], ["O", 0.6261, 0.1337, 0.9795], ["O", 0.7765, 0.7503, 0.8344], ["O", 0.4346, 0.4674, 0.4886], ["P", 0.4296, 0.8854, 0.9426], ["Be", 0.1433, 0.5293, 0.5437], ["P", 0.0281, 0.5829, 0.8673], ["Be", 0.1048, 0.4958, 0.7428], ["P", 0.2971, 0.732, 0.5286], ["O", 0.4465, 0.2964, 0.9508], ["O", 0.0029, 0.4875, 0.8295], ["P", 0.9136, 0.4685, 0.5854], ["O", 0.8659, 0.3733, 0.5567], ["O", 0.2954, 0.4532, 0.9653], ["O", 0.9118, 0.8909, 0.4573], ["P", 0.8906, 0.0794, 0.6309], ["O", 0.3332, 0.2686, 0.5705], ["O", 0.1188, 0.6196, 0.455], ["O", 0.4997, 0.1355, 0.5496], ["O", 0.486, 0.8966, 0.7641], ["Be", 0.6787, 0.7218, 0.8666], ["Be", 0.6789, 0.6391, 0.4968], ["O", 0.5744, 0.6222, 0.4666], ["Be", 0.3223, 0.3961, 0.5003], ["O", 0.8468, 0.7908, 0.6903], ["Be", 0.4763, 0.0105, 0.7909], ["Be", 0.7672, 0.6708, 0.7959], ["O", 0.3636, 0.8078, 0.6899], ["O", 0.8859, 0.8853, 0.8906]]}, "definitions": "The barrier for holes is the channel's valence edge less the insulator's, and that for electrons is the insulator's conduction edge less the channel's. By our own rule, the glass's valence edge passes over one filled level for every 20 anions, which in oxides usually puts it 0.2 to 0.7 eV under the highest, and with nitrogen can put it further. Its conduction edge passes over up to as many empty levels that are spread over fewer than ten atoms.", "run_times": ["r²SCAN and HSE06 on the channel's crystal in our DFT code (8 atoms): 227 s on 16 vCPUs (AMD EPYC).", "melt, quench and vibrations of the glass with PET-MAD, 6 runs (130 atoms): 2,276 to 2,643 s each on 4 vCPUs (Intel Xeon).", "r²SCAN relaxation of the glass in our DFT code, 6 runs (130 atoms): 268 to 477 s each on 16 vCPUs (Intel Xeon).", "levels of the glass in our DFT code, once with HSE06 and twice with dielectric-dependent PBE0, 6 runs (130 atoms): 238 to 381 s each on 16 vCPUs (AMD EPYC, Intel Xeon).", "melt and quench of the insulator on the channel with PET-MAD, 10 runs (247 atoms): 961 to 1,421 s each on 16 vCPUs (AMD EPYC, Intel Xeon).", "r²SCAN relaxation of the stack in our DFT code, 10 runs (247 atoms): 267 to 644 s each on 16 vCPUs (Intel Xeon)."]}